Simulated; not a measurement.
{"formula": "Ag4Cl2F3", "space_group": "C2/c", "property": "relaxed structure and formation energy", "method": {"name": "r²SCAN", "program": "dft", "known_error": "On oxides and halides in our tests, it missed measured formation enthalpies by 0.07 eV per atom and volumes by 1% on average. Its competing phases and elements may have used any of our builds. Put on one zero, their energies agreed within 0.13 meV per atom in nine of ten, but about one magnetic run in fifty ended in another state."}, "notes": ["The hull is built from a list of measured and predicted phases of these elements, in the same method. Most of those were relaxed by a learned potential and then loosely by DFT, which in a few left the potential's cell as it was.", "In our tests the cohesive energies of 22 transition metals missed by 0.4 eV per atom on average, and a compound carries its elements' errors in proportion.", "A label such as Ag1 counts that element's sites, in the structure's order.", "The formation energy is relative to fcc Ag, Cl₂ molecules and F₂ molecules.", "Our list of phases has no other structure of this formula, so none was compared.", "Without a U, r²SCAN can turn an insulating oxide or halide with moments into a metal.", "r²SCAN can give a metal moments that are too large, or that the real one lacks, and can choose the wrong order."], "caution": "Some of these results are doubtful; see the notes after them.", "values": {"formation_energy_eV_per_atom": -0.945, "energy_above_hull_meV_per_atom": 44, "cohesive_energy_eV_per_atom": 2.8, "band_gap_eV": 0.0, "states_at_fermi_level_per_eV_per_atom": 0.29, "unenhanced_sommerfeld_coefficient_mJ_per_K2_per_mol_of_atoms": 0.69, "density_g_per_cm3": 5.22, "volume_Å3_per_atom": 19.76, "magnetic_order": "antiferromagnetic", "kind_of_order_is_decided_in_this_method": false, "net_moment_μB_per_formula_unit": 0.0, "dimensions_of_bonding": 3, "is_polar": false, "nearest_neighbours_Å": {"Ag–F": 2.24, "Ag–Cl": 2.46}, "neighbours": {"Ag1": "3 F (1 at 2.30, 1 at 2.37 and 1 at 2.43 Å), 1 Cl at 2.46 Å and 1 Ag at 2.90 Å [AgF₃Cl, with angles of 73 to 147°]", "Ag2": "3 F (1 at 2.24, 1 at 2.29 and 1 at 2.41 Å) and 3 Cl (1 at 2.50, 1 at 2.52 and 1 at 3.24 Å) [AgF₃Cl₃ octahedron, uneven bonds, angles 78 to 110°]", "Cl": "5 Ag (3 at 2.46 to 2.52 and 2 at 3.24 to 3.33 Å)", "F1": "4 Ag (2 at 2.29 and 2 at 2.43 Å)", "F2": "4 Ag at 2.24 to 2.41 Å"}, "lowest_mixture_of_other_formulas": [{"formula": "AgCl", "space_group": "Fm-3m", "share_of_atoms": 0.444, "formation_energy_eV_per_atom": -0.642, "structure_is_from": "the Materials Project"}, {"formula": "Ag3F4", "space_group": "I-42d", "share_of_atoms": 0.389, "formation_energy_eV_per_atom": -1.241, "structure_is_by_analogy": true}, {"formula": "AgF2", "space_group": "Pbca", "share_of_atoms": 0.167, "formation_energy_eV_per_atom": -1.328, "structure_is_from": "the Materials Project"}], "energy_above_that_mixture_meV_per_atom": 44}, "structure": {"cell": {"a": 8.838, "b": 12.27, "c": 6.56, "beta": 90.8}, "sites": [["Ag", "8f", 0.1136, 0.1847, 0.4907], ["Ag", "8f", 0.1439, 0.3743, 0.0053], ["Cl", "8f", 0.1956, 0.4403, 0.3626], ["F", "4e", 0, 0.7016, 0.25], ["F", "8f", 0.1302, 0.2052, 0.1324]], "relaxed_in": "r²SCAN", "before_relaxation": {"source": "a calculated one from the Alexandria database", "space_group": "C2/c", "cell": {"a": 9.097, "b": 12.414, "c": 6.706, "beta": 92.5}, "sites": [["Ag", "8f", 0.1152, 0.1812, 0.4896], ["Ag", "8f", 0.1509, 0.3753, 0.0005], ["Cl", "8f", 0.2108, 0.4462, 0.3426], ["F", "4e", 0, 0.6953, 0.25], ["F", "8f", 0.1254, 0.2094, 0.1337]]}}, "notes_on_the_results": {"notes": ["DFT reaches this structure both by itself and after a learned potential has taken the relaxation's first steps. No distortion of lower symmetry was looked for, except any that an order of spins or orbitals brings, so the crystal may be unstable against one.", "The states at the Fermi level are averaged over about 0.1 eV. Its bands overlap so little that this average may be what gives it most of them, so they and the Sommerfeld coefficient are only rough.", "Through its 1 Cl and 3 F, Ag1 shares edges with 2 Ag, and corners with 8 Ag (Ag–F/Cl–Ag 106 to 127°). Through its 3 Cl and 3 F, Ag2 shares edges with 4 Ag, and corners with 10 Ag (Ag–F/Cl–Ag 106 to 132°).", "The relaxed crystal is itself among the listed phases, one from Alexandria.", "The magnetic order is undecided, since the lowest states are too close to rank with confidence.", "Any gap is under 0.05 eV, as the valence and conduction bands touch or nearly do."]}, "run_times": {"relaxation_and_ground_state": ["The learned potential PET-MAD, first guess at the structure, which DFT may not use (18 atoms): 11 s on 4 vCPUs (AMD EPYC).", "r²SCAN single point, 6 runs (18 atoms): from 17 s (80 k-points, light settings) to 2.0 min (80 k-points, spin-polarised, light settings) on 4 vCPUs, summing to 5.8 min.", "r²SCAN single point, 6 runs (spin-polarised): from 6 s (18 atoms, 24 k-points) to 86 s (18 atoms, 240 k-points) on 16 vCPUs, summing to 3.0 min.", "r²SCAN relaxation (18 atoms, 120 k-points, spin-polarised, 6 steps): 31 s on 16 vCPUs (AMD EPYC).", "r²SCAN relaxation (18 atoms, 36 k-points, spin-polarised, 6 steps): 69 s on 4 vCPUs (AMD EPYC).", "r²SCAN single point with band energies (18 atoms, 240 k-points, bands at 188 k-points, spin-polarised): 2.3 min on 16 vCPUs (Intel Xeon).", "r²SCAN single point with band energies (18 atoms, 240 k-points, bands at 39 k-points, spin-polarised): 5 s on one H100 GPU.", "Together these used 2.0 vCPU-hours and 5 s of an H100."]}}